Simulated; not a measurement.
{"formula": "FePtAl2", "space_group": "P4/mmm", "property": "magnetic ground state among collinear orders", "method": {"name": "r²SCAN", "program": "dft", "known_error": "On metals of V to Ni other than oxides and halides in our tests, it told rightly whether a magnet has a net moment or is an antiferromagnet in 82 of 96, made strong magnets' net moments 14% too large on average, and gave moments to 13 of 22 that have no magnetic order. Its competing phases and elements may have used any of our builds. Put on one zero, their energies agreed within 0.13 meV per atom in nine of ten, but about one magnetic run in fifty ended in another state."}, "notes": ["The moments are spins alone, and a site's is that within a sphere whose radius is about 0.4 of its atom's shortest bond.", "The values with spin–orbit coupling rest on a further run, with no atom moved and the spins started along c. All the others leave it out.", "The polarisation is averaged over about 0.1 eV.", "Moments that are too large can reverse the polarisation's sign, as they do in iron.", "r²SCAN puts the magnetic metals Cr, Fe and Co too low in energy beside many of their compounds, so one that has been made can seem unstable, most of all where that element is among its competing phases.", "In our tests r²SCAN made most magnetic metals' net moments too large, a few by over half. A weak moment can be several times too large, and even a large one may not be real."], "caution": "Some of these results are doubtful; see the notes after them.", "structure": {"cell": {"a": 3.994, "c": 3.394}, "sites": [["Fe", "1a", 0, 0, 0], ["Pt", "1c", 0.5, 0.5, 0], ["Al", "2e", 0, 0.5, 0.5]], "relaxed_in": "r²SCAN", "starting_structure": "a calculated one from the Alexandria database"}, "values": {"magnetic_order": "ferromagnetic", "kind_of_order_is_decided_in_this_method": true, "net_moment_μB_per_formula_unit": 2.03, "magnetisation_T": 0.44, "site_moments_μB": {"Fe": 2.25, "Al": -0.05}, "spin_polarisation_at_fermi_level_percent": 31, "with_spin_orbit": {"sizes_of_spin_moments_μB": {"Fe": 2.25}, "net_spin_moment_μB_per_formula_unit": 2.01}, "without_it_on_the_same_k_points": {"sizes_of_spin_moments_μB": {"Fe": 2.25}, "net_spin_moment_μB_per_formula_unit": 2.02}, "list_of_orders": [{"order": "parallel spins", "energy_meV_per_magnetic_atom": 0}, {"order": "spins opposed in none of the Fe–Fe pairs at 3.40 Å and 1/4 at 3.99 Å", "energy_meV_per_magnetic_atom": 29}, {"order": "spins opposed in half of the Fe–Fe pairs at 3.40 Å and none at 3.99 Å", "energy_meV_per_magnetic_atom": 56}, {"order": "spins opposed in half of the Fe–Fe pairs at 3.40 Å and all at 3.99 Å", "energy_meV_per_magnetic_atom": 69}, {"order": "spins opposed in all of the Fe–Fe pairs at 3.40 Å and all at 3.99 Å", "energy_meV_per_magnetic_atom": 88}]}, "ground_state": {"method": "r²SCAN", "program": "dft", "energy_above_hull_meV_per_atom": 99}, "notes_on_the_results": {"notes": ["By their coarse meshes of k-points, the list's energies can be several meV off.", "Another structure of this formula, one built by analogy with a form of RuPtAl₂, in space group Fm-3m, lies 24 meV per atom below the crystal.", "This is the lowest state found from 19 collinear starts. The list's distances and energies, per Fe, are from rougher runs with fewer k-points, on the structure relaxed from parallel spins. With the two compared states relaxed and with the full k-points, the best other state of short period (spins opposed in none of the pairs at 3.40 Å and half at 3.99 Å) lies 58 meV per Fe higher. An order that turns over less often, as with two layers up and two down, or unevenly, as with one spin in four, lies closer to parallel spins, at +28 meV per Fe with the full k-points, but isn't counted as the best other state. The list leaves out further states, from +75 up."]}}